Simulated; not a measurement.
{"formula": "CaMg3SiN4", "space_group": "I4_1/a", "property": "vacancy", "of": {"defect": "N vacancy", "site": ["N", "16f", 0.0877, 0.4226, 0.1843], "charge": 0}, "method": {"name": "r²SCAN supercell, relaxed in a fixed cell", "program": "dft", "known_error": "In 25 pure metals the vacancy's energy was 0.3 eV from the measured one on average and up to 1.1 eV off, and five vacancies other than O's in compounds with a gap were 0.2 to 1.1 eV too low; no alloy or metallic compound was checked, and of magnetic compounds only two oxides, whose O vacancies were 0.3 and 0.9 eV too high."}, "notes": ["It is in a supercell of 72 atoms that repeats every 10.5 Å.", "In the compound the chemical potential of N is at most its element's, and wherever it is lower, the vacancy costs less by as much.", "Only the neutral defect was calculated, though in a crystal with a gap a charged one may cost less.", "An element's sites are numbered in the order in which the structure lists them.", "The remaining notes are on the crystal's structure and ground state.", "The gap in r²SCAN is typically 20 to 30% too narrow, by our tests."], "values": {"formation_energy_with_its_atom_put_in_its_element_eV": 4.43, "the_same_with_no_atom_moved_eV": 4.82, "element_as": "N₂ molecules", "change_of_net_moment_muB": 1.0}, "structure": {"origin_choice": 2, "cell": {"a": 11.376, "c": 13.413}, "sites": [["Ca", "16f", 0.2255, 0.0148, 0.4037], ["Mg", "16f", 0.0067, 0.3841, 0.3221], ["Mg", "16f", 0.0155, 0.0886, 0.0605], ["Mg", "16f", 0.0294, 0.094, 0.5612], ["Si", "16f", 0.0399, 0.0693, 0.8032], ["N", "16f", 0.0398, 0.3992, 0.9137], ["N", "16f", 0.0539, 0.4289, 0.699], ["N", "16f", 0.0877, 0.4226, 0.1843], ["N", "16f", 0.0992, 0.42, 0.4537]], "relaxed_in": "r²SCAN", "starting_structure": "a measured one from the Crystallography Open Database"}, "ground_state": {"method": "r²SCAN", "program": "dft", "energy_above_hull_meV_per_atom": 0, "magnetic_order": "none"}, "notes_on_the_results": {"notes": ["Of the sites that DFT relaxed, the cheapest is N3.", "Relaxing moves the nearest atoms: 1 Si by 0.01 Å outwards; 3 Mg by 0.01 Å inwards on average.", "The crystal's gap in r²SCAN is 3.09 eV, and the vacancy leaves 2.0 electrons in it, about 0.5 eV above the valence band, and 1.0 electrons in it, about 2.3 eV above the valence band.", "A learned potential (PET-OMat) gave DFT its first guesses, and found no other low minimum by pushing the atoms around this vacancy. Also relaxed: N2, 0.35 eV higher (its largest move is Ca's 0.19 Å and its highest filled level lies about 2.5 eV above the valence band); N1, 0.37 eV higher (its largest move is Ca's 0.12 Å and its highest filled level lies about 2.5 eV above the valence band); N4, 0.41 eV higher (its largest move is N's 0.32 Å and its highest filled level lies about 2.5 eV above the valence band)."]}, "run_times": {"this_property": ["The learned potential PET-OMat, relaxations of a supercell with a vacancy (71 atoms, 4 defect positions): 65 s on 16 vCPUs (AMD EPYC).", "r²SCAN relaxation in a fixed cell, 11 runs (2×2×2 k-mesh): from 30 s (71 atoms, 6 steps) to 95 s (71 atoms, spin-polarised, 11 steps) on 16 vCPUs (Intel Xeon), summing to 11 min.", "r²SCAN single point, 16 runs: from 9 s (72 atoms, 16 k-points) to 64 s (71 atoms, 2×2×2 k-mesh, spin-polarised) on 16 vCPUs, summing to 10 min.", "r²SCAN single point (72 atoms, 2×2×2 k-mesh): 20 s on 4 vCPUs (Intel Xeon).", "Together these used 5.9 vCPU-hours.", "Its runs, timed or not, include those on the perfect crystal, but not any shared ones behind its element's energy."]}}